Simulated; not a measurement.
{"formula": "Na4Np3TaN8", "space_group": "R-3m", "property": "relaxed structure and formation energy", "method": {"name": "r²SCAN", "program": "dft", "known_error": "On compounds of Pa to Cm in our tests, with or without rVV10, it missed over 50 measured formation enthalpies by 0.07 to 0.08 eV per atom and 147 volumes by 2.2% on average. Its competing phases and elements may have used any of our builds."}, "notes": ["A learned potential took the relaxation's first steps, and DFT finished it. No distortion of lower symmetry was looked for, except any that an order of spins or orbitals brings, so the crystal may be unstable against one.", "In our tests the cohesive energies of 22 transition metals missed by 0.4 eV per atom on average, and a compound carries its elements' errors in proportion.", "In our tests the cohesive energies of Th to Cm missed by up to 1 eV per atom.", "A label such as Na1 counts that element's sites, in the structure's order.", "The formation energy is relative to bcc Na, α-Np, bcc Ta and N₂ molecules.", "Our list of phases has no other structure of this formula, so none was compared.", "A partly filled 5f shell has several states in r²SCAN, and a calculation can end in one that is up to 0.1 eV per atom above the lowest, with another gap and another ranking of the magnetic orders. In our tests, r²SCAN's volumes for metals with moments on uranium, plutonium or americium ran from 6% too small to 15% too large.", "The moments on neptunium are the spins alone, without the orbital moment, which opposes the spin and is usually as large or larger. The real moments on neptunium, and their order, may be quite different, and in many such metals they vanish.", "Neptunium has no stable isotope, so this crystal is radioactive.", "r²SCAN can give a metal moments that are too large, or that the real one lacks, and can choose the wrong order."], "caution": "Some of these results are doubtful; see the notes after them.", "values": {"formation_energy_eV_per_atom": -1.108, "energy_above_hull_meV_per_atom": 39, "cohesive_energy_eV_per_atom": 5.09, "band_gap_eV": 0.0, "states_at_fermi_level_per_eV_per_atom": 0.13, "unenhanced_sommerfeld_coefficient_mJ_per_K2_per_mol_of_atoms": 0.31, "density_g_per_cm3": 8.15, "volume_Å3_per_atom": 13.97, "magnetic_order": "ferromagnetic", "kind_of_order_is_decided_in_this_method": false, "net_moment_μB_per_formula_unit": 6.0, "formation_energy_with_spin_orbit_eV_per_atom": -1.135, "band_gap_with_spin_orbit_eV": 0.0, "states_at_fermi_level_with_spin_orbit_per_eV_per_atom": 0.14, "dimensions_of_bonding": 3, "is_polar": false, "nearest_neighbours_Å": {"Ta–N": 2.15, "Np–N": 2.22, "Na–N": 2.6}, "neighbours": {"Na1": "6 N at 2.69 Å [NaN₆ octahedron, angles 82 to 98°]", "Na2": "6 N (4 at 2.60 and 2 at 2.63 Å) [NaN₆ octahedron, angles 77 to 103°]", "Np": "6 N (2 at 2.22 and 4 at 2.26 Å), 4 Np at 3.38 Å and 2 Ta at 3.38 Å [NpN₆ octahedron, angles 77 to 103°]", "Ta": "6 N at 2.15 Å and 6 Np at 3.38 Å [TaN₆ octahedron, angles 82 to 98°]", "N1": "3 Np at 2.22 Å and 3 Na at 2.63 Å", "N2": "1 Ta at 2.15 Å, 2 Np at 2.26 Å and 3 Na (2 at 2.60 and 1 at 2.69 Å)"}, "shortest_distances_of_other_pairs_Å": {"Na–Na": 3.38, "Na–Np": 3.43, "Na–Ta": 3.43}, "lowest_mixture_of_other_formulas": [{"formula": "NaNpN2", "space_group": "C2/m", "share_of_atoms": 0.75, "formation_energy_eV_per_atom": -1.157, "structure_is_from": "OQMD"}, {"formula": "NaTaN2", "space_group": "R-3m", "share_of_atoms": 0.25, "formation_energy_eV_per_atom": -1.116, "structure_is_from": "the Materials Project"}], "energy_above_that_mixture_meV_per_atom": 39}, "structure": {"cell": {"a": 6.767, "c": 16.906}, "sites": [["Na", "3a", 0, 0, 0], ["Na", "9e", 0.5, 0, 0], ["Np", "9d", 0.5, 0, 0.5], ["Ta", "3b", 0, 0, 0.5], ["N", "6c", 0, 0, 0.2293], ["N", "18h", 0.1595, 0.8405, 0.5626]], "relaxed_in": "r²SCAN", "before_relaxation": {"source": "a calculated one from the Alexandria database", "space_group": "R-3m", "cell": {"a": 6.767, "c": 17.073}, "sites": [["Na", "3a", 0, 0, 0], ["Na", "9e", 0.5, 0, 0], ["Np", "9d", 0.5, 0, 0.5], ["Ta", "3b", 0, 0, 0.5], ["N", "6c", 0, 0, 0.2289], ["N", "18h", 0.161, 0.839, 0.562]]}}, "notes_on_the_results": {"notes": ["The values with spin–orbit coupling rest on a further run, with no atom moved and the spins started along c. All the others leave it out. With Pa to Cm we haven't tested the coupling's effect on the formation energy against measurement, and it can differ much between functionals and between programs. The coupling's change in the states at the Fermi level is only rough, above all near a band's edge, since its tetrahedra aren't corrected for the bands' curvature.", "The hull is built from a list of measured and predicted phases of these elements, in the same method. Most of those were relaxed by a learned potential and then loosely by DFT, which in a few left the potential's cell as it was. Where a further search of such a phase's structure and magnetic order ended lower and lowers the hull, that result counts.", "The states at the Fermi level are averaged over about 0.1 eV. Its bands overlap so little that this average may be what gives it most of them, so they and the Sommerfeld coefficient are only rough.", "Through its 6 N, Na1 shares edges with 6 Na and 6 Np, and corners with 6 Ta. Through its 6 N, Na2 shares edges with 6 Na, 4 Np and 2 Ta, and corners with 6 Np. Through its 6 N, Np shares edges with 6 Na, 4 Np and 2 Ta, and corners with 6 Na. Through its 6 N, Ta shares edges with 6 Na and 6 Np, and corners with 6 Na.", "The magnetic order is undecided, since the lowest states are too close to rank with confidence.", "It has no gap, as the valence and conduction bands overlap, by at least 0.05 eV. DFT can miss strong correlation in the 5f bands of neptunium, so the real states at the Fermi level may be quite different.", "With spin–orbit coupling it has no gap, as the valence and conduction bands, of both spins together, touch. Without it there is none, as they overlap by at least 0.05 eV.", "Its bands, in r²SCAN, touch or overlap only slightly, and that functional can close a real gap."]}, "run_times": {"relaxation_and_ground_state": ["The learned potential PET-OMat, first guess at the structure, which DFT may not use (16 atoms): 7 s on 4 vCPUs (AMD EPYC).", "r²SCAN single point, 2 runs (16 atoms): 44 s (50 k-points, spin-polarised) and 55 s (6×6×6 k-mesh, light settings) on 4 vCPUs (Intel Xeon).", "r²SCAN single point, 19 runs (spin-polarised): from 23 s (16 atoms, 256 k-points, light settings) to 8.2 min (32 atoms, 108 k-points, light settings) on 16 vCPUs, summing to 56 min.", "r²SCAN single point (64 atoms, 64 k-points, spin-polarised, light settings): 6.6 min on 32 vCPUs (Intel Xeon).", "r²SCAN relaxation, 3 runs (16 atoms, spin-polarised): from 64 s (6×6×6 k-mesh, 2 steps) to 16 min (10×10×10 k-mesh, 6 steps) on 16 vCPUs (Intel Xeon), summing to 18 min.", "r²SCAN relaxation (16 atoms, 6×6×6 k-mesh, spin-polarised, 9 steps): 9.2 min on 32 vCPUs (Intel Xeon).", "r²SCAN relaxation, with its SCF unconverged (16 atoms, 6×6×6 k-mesh, spin-polarised): 5.0 min on 16 vCPUs (Intel Xeon).", "r²SCAN single point with band energies, 5 runs (16 atoms, 1,024 k-points, spin-polarised): from 1.9 min (bands at 36 k-points) to 3.5 min (bands at 363 k-points) on 16 vCPUs (Intel Xeon), summing to 14 min.", "r²SCAN single point with density of states (16 atoms, 108 k-points, 864-point k-mesh for the density of states, spin-polarised): 40 s on 16 vCPUs (Intel Xeon).", "r²SCAN+SOC single point with density of states (16 atoms, 108 k-points, 864-point k-mesh for the density of states): 5.7 min on 16 vCPUs (Intel Xeon).", "r²SCAN+SOC single point with band energies (16 atoms, 108 k-points, bands at 16 k-points): 2.4 min on 16 vCPUs (Intel Xeon).", "Together these used 36 vCPU-hours."]}}